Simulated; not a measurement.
{"material": "amorphous Zr₀.₆Tm₀.₄O₁.₈ on InP", "family": "amorphous insulators on silicon, germanium and other cubic channels", "design": {"channel": "InP", "host": "Zr", "guest": "Tm", "share": 0.4, "nitrogen": 0}, "what": "one periodic stack of amorphous Zr₀.₆Tm₀.₄O₁.₈ and InP(001), with two interfaces", "formula": "In48Tm20Zr30O102P40", "method": "A stack is periodic, with two abrupt interfaces on InP(001), and has no native oxide, interlayer, hydrogen or fixed charge. Both of the channel's faces end in In. The insulator has just enough extra anions to take the electrons of the faces' cut bonds. The insulator was melted and quenched between the faces by the learned potential PET-MAD, with every mass set to 25 u, under restraints that keep the channel whole, its back bonds free of anions, the anions apart and the film unpolarised. Then r²SCAN relaxed it for up to about eight steps at one k-point, with the channel's inner planes held, and lined up the two sides by the potentials at their atoms. The insulator's edges are medians over 6 cells of the glass alone, which PET-MAD quenched and r²SCAN relaxed. They are from PBE0 with 1/ε∞ of exact exchange, in one snapshot of PET-MAD's zero-point and 300 K vibrations. The channel's edges are HSE06's at r²SCAN's lattice, with the valence edge raised as spin–orbit coupling raises r²SCAN's. The code is our DFT code, but for the channel's lattice and spin–orbit shift and the glass's ε∞, which are VASP's.", "check_against_measurements": {"summary": "This method failed its check, against internal photoemission from one group on 12 channels and photoemission from seven groups on silicon. Between channels, a change in the insulator's conduction edge over the channel's valence edge was 0.68 eV off (root mean square), where 0.5 was allowed and predicting no change gives 0.70. A change of insulator was 0.69 eV off for electrons, against 0.64, and 0.87 for holes, against 0.92. Without silica, both were about twice as far off as predicting no change. Against internal photoemission, the conduction edges of insulators other than silica lay 0.5 eV too low on silicon, on average, and 0.5 eV too high on germanium. Barriers for holes were 0.7 eV too high on average, and Al₂O₃'s and HfO₂'s on silicon 0.9 to 2.3 eV too high. Nine of the alloy channels weren't compared, SiGe among them. The channel's gap, which the barrier for electrons subtracts, is unchecked, as are the density, the permittivity and the bonds.", "properties": {}}, "known_limit": "Where our DFT code holds a lanthanide's 4f shell in the core, it uses pslibrary's PAW files with an added f projector. That projector was set by agreement with VASP, so a repeat in VASP isn't wholly independent.", "caveats": ["The potential feels no long-range field, and it sets where the ions near the interface end up, and so the interface's dipole. Melting eight pairs again in r²SCAN moved their mean barriers by up to 0.7 eV, and the standard errors leave that out.", "A stack has a gap if r²SCAN gives it over 0.3 eV at its one k-point. The others are averaged in, and the mean is unsound if they are the majority.", "The learned potential treated Tm as Lu. DFT has Tm with its 4f shell in the core, so the edges leave out any 4f levels.", "By our own rule, a cell is partly crystallised if its cations' strongest Bragg peak is over half a perfect crystal's. Glassy ones have 0.15 to 0.4 of it, and some lie between.", "The hybrid's gaps of these glasses can miss those of real films by about 2 eV either way. Silica's is 9.9 eV against a measured 8.9 (Afanas'ev and Stesmans, 2000)."], "this_stack": {"electron_barrier_ev": 2.223, "hole_barrier_ev": 2.382, "r2scan_gap_at_one_k_point_ev": 1.794}, "mean_of_all_stacks": {"electron_barrier_ev": 2.304, "hole_barrier_ev": 2.303, "percent_with_a_gap": 100.0}, "partly_crystallised": false, "strongest_bragg_peak_of_the_cations": 0.257, "mean_atom_of_the_channel_faces": {"bonds_to_insulator_anions": 2.438, "bonds_to_insulator_cations": 0.062, "bonds_along_the_face": 0.0, "share_with_under_four_bonds": 0.0}, "largest_force_left_ev_angstrom": 0.107, "quench_ps": 14.1, "structure_from_learned_potential": {"lattice_angstrom": [[11.81, 0.0, 0.0], [0.0, 11.81, 0.0], [0.0, 0.0, 31.201]], "sites_fractional": [["In", 0.9995, 0.0087, 0.4713], ["In", 0.2381, 0.239, 0.4731], ["In", 0.9768, 0.4557, 0.479], ["In", 0.246, 0.7652, 0.475], ["In", 0.4933, 0.9813, 0.4723], ["In", 0.7313, 0.2543, 0.4729], ["In", 0.4976, 0.5126, 0.4738], ["In", 0.8003, 0.7846, 0.4751], ["P", 0.1224, 0.3708, 0.4263], ["P", 0.3795, 0.1246, 0.4284], ["P", 0.1207, 0.8785, 0.425], ["P", 0.375, 0.6382, 0.4268], ["P", 0.6217, 0.3882, 0.425], ["P", 0.8651, 0.1297, 0.4266], ["P", 0.6404, 0.8744, 0.4288], ["P", 0.89, 0.621, 0.4312], ["In", 0.9966, 0.2479, 0.3784], ["In", 0.2517, 0.0014, 0.379], ["In", 0.0022, 0.7472, 0.3786], ["In", 0.2531, 0.503, 0.3805], ["In", 0.5009, 0.2535, 0.3793], ["In", 0.7508, 0.0019, 0.3779], ["In", 0.5054, 0.7533, 0.3794], ["In", 0.7558, 0.5077, 0.3798], ["P", 0.125, 0.125, 0.3312], ["P", 0.375, 0.375, 0.3312], ["P", 0.125, 0.625, 0.3312], ["P", 0.375, 0.875, 0.3312], ["P", 0.625, 0.125, 0.3312], ["P", 0.875, 0.375, 0.3312], ["P", 0.625, 0.625, 0.3312], ["P", 0.875, 0.875, 0.3312], ["In", 0.0, 0.0, 0.2839], ["In", 0.25, 0.25, 0.2839], ["In", 0.0, 0.5, 0.2839], ["In", 0.25, 0.75, 0.2839], ["In", 0.5, 0.0, 0.2839], ["In", 0.75, 0.25, 0.2839], ["In", 0.5, 0.5, 0.2839], ["In", 0.75, 0.75, 0.2839], ["P", 0.125, 0.375, 0.2366], ["P", 0.375, 0.125, 0.2366], ["P", 0.125, 0.875, 0.2366], ["P", 0.375, 0.625, 0.2366], ["P", 0.625, 0.375, 0.2366], ["P", 0.875, 0.125, 0.2366], ["P", 0.625, 0.875, 0.2366], ["P", 0.875, 0.625, 0.2366], ["In", 0.0, 0.25, 0.1893], ["In", 0.25, 0.0, 0.1893], ["In", 0.0, 0.75, 0.1893], ["In", 0.25, 0.5, 0.1893], ["In", 0.5, 0.25, 0.1893], ["In", 0.75, 0.0, 0.1893], ["In", 0.5, 0.75, 0.1893], ["In", 0.75, 0.5, 0.1893], ["P", 0.125, 0.125, 0.1419], ["P", 0.375, 0.375, 0.1419], ["P", 0.125, 0.625, 0.1419], ["P", 0.375, 0.875, 0.1419], ["P", 0.625, 0.125, 0.1419], ["P", 0.875, 0.375, 0.1419], ["P", 0.625, 0.625, 0.1419], ["P", 0.875, 0.875, 0.1419], ["In", 0.0038, 0.9922, 0.0951], ["In", 0.2607, 0.2407, 0.0958], ["In", 0.9951, 0.5071, 0.0955], ["In", 0.2552, 0.7456, 0.0913], ["In", 0.4948, 0.0013, 0.0936], ["In", 0.7402, 0.2579, 0.0954], ["In", 0.501, 0.5031, 0.0922], ["In", 0.7541, 0.7465, 0.0912], ["P", 0.126, 0.3712, 0.0565], ["P", 0.3872, 0.1325, 0.0421], ["P", 0.1236, 0.8684, 0.0434], ["P", 0.3833, 0.6245, 0.0394], ["P", 0.6202, 0.3765, 0.0437], ["P", 0.8638, 0.1185, 0.0549], ["P", 0.6118, 0.8664, 0.0442], ["P", 0.878, 0.6177, 0.0411], ["In", 0.9965, 0.2451, 0.0163], ["In", 0.2316, 0.0253, 0.0047], ["In", 0.0262, 0.7184, 0.9912], ["In", 0.2628, 0.4647, 0.0072], ["In", 0.502, 0.2712, 0.9832], ["In", 0.714, 0.024, 0.0087], ["In", 0.5282, 0.7383, 0.9831], ["In", 0.7607, 0.4682, 0.991], ["O", 0.6548, 0.2943, 0.6874], ["O", 0.9494, 0.1782, 0.9185], ["O", 0.8626, 0.5487, 0.9384], ["O", 0.4019, 0.944, 0.8534], ["O", 0.5426, 0.0513, 0.6847], ["Zr", 0.2569, 0.6473, 0.9258], ["Zr", 0.0482, 0.9751, 0.8184], ["O", 0.4724, 0.3328, 0.7456], ["O", 0.3007, 0.9532, 0.68], ["Tm", 0.4536, 0.3256, 0.5497], ["O", 0.6978, 0.2603, 0.6021], ["O", 0.0679, 0.0897, 0.7668], ["O", 0.7163, 0.3936, 0.8188], ["Zr", 0.0413, 0.7751, 0.8879], ["O", 0.6404, 0.6043, 0.9692], ["O", 0.6346, 0.676, 0.6083], ["Zr", 0.1089, 0.1485, 0.9177], ["O", 0.91, 0.7723, 0.9327], ["Zr", 0.1996, 0.006, 0.7328], ["O", 0.4672, 0.882, 0.6239], ["O", 0.1675, 0.8818, 0.7796], ["O", 0.485, 0.2947, 0.9113], ["O", 0.5586, 0.0032, 0.7956], ["O", 0.9213, 0.8934, 0.8611], ["O", 0.7404, 0.7497, 0.86], ["O", 0.3354, 0.3375, 0.9695], ["O", 0.9048, 0.8989, 0.5116], ["Zr", 0.879, 0.4452, 0.8049], ["Zr", 0.8463, 0.7773, 0.8057], ["Zr", 0.2285, 0.5607, 0.6627], ["Zr", 0.9167, 0.2037, 0.7539], ["O", 0.7985, 0.8159, 0.603], ["Tm", 0.2089, 0.2904, 0.7009], ["O", 0.3903, 0.63, 0.647], ["O", 0.898, 0.3453, 0.6498], ["Tm", 0.083, 0.7059, 0.7376], ["Tm", 0.5836, 0.8557, 0.8366], ["O", 0.35, 0.5163, 0.9155], ["O", 0.8977, 0.341, 0.9731], ["O", 0.4132, 0.8325, 0.7413], ["O", 0.0274, 0.8442, 0.6055], ["O", 0.6073, 0.5316, 0.7527], ["O", 0.0994, 0.6078, 0.8942], ["O", 0.6705, 0.0058, 0.6096], ["O", 0.4113, 0.7087, 0.5608], ["Tm", 0.148, 0.2691, 0.8228], ["O", 0.8025, 0.5309, 0.6836], ["O", 0.1468, 0.7905, 0.9416], ["O", 0.1124, 0.1193, 0.5015], ["Zr", 0.2402, 0.4834, 0.5395], ["O", 0.2833, 0.0246, 0.5965], ["O", 0.4844, 0.1787, 0.5965], ["O", 0.2415, 0.6176, 0.7806], ["Zr", 0.7944, 0.6515, 0.577], ["O", 0.0911, 0.1121, 0.8529], ["O", 0.8602, 0.1198, 0.6189], ["O", 0.1187, 0.41, 0.6583], ["Zr", 0.7349, 0.6439, 0.9175], ["O", 0.2796, 0.2657, 0.5392], ["Zr", 0.1507, 0.937, 0.637], ["O", 0.2259, 0.3181, 0.7663], ["O", 0.3529, 0.4226, 0.495], ["O", 0.0134, 0.7212, 0.8217], ["O", 0.9774, 0.4613, 0.8566], ["Zr", 0.6446, 0.8443, 0.6339], ["Tm", 0.8991, 0.9215, 0.7149], ["O", 0.6835, 0.8079, 0.777], ["O", 0.967, 0.6367, 0.5723], ["Tm", 0.4689, 0.3533, 0.6793], ["O", 0.1506, 0.3126, 0.91], ["Zr", 0.9619, 0.4529, 0.7023], ["Zr", 0.1199, 0.7275, 0.5733], ["O", 0.9663, 0.2827, 0.8072], ["O", 0.2403, 0.7064, 0.7], ["Zr", 0.6046, 0.5722, 0.8162], ["Zr", 0.621, 0.1114, 0.5609], ["Tm", 0.3269, 0.7661, 0.7983], ["O", 0.6474, 0.164, 0.9764], ["O", 0.0234, 0.2844, 0.7125], ["O", 0.0756, 0.8919, 0.6981], ["O", 0.0774, 0.4323, 0.5352], ["O", 0.5134, 0.9885, 0.5397], ["Tm", 0.7198, 0.6533, 0.7253], ["Zr", 0.3843, 0.785, 0.677], ["Zr", 0.617, 0.355, 0.8757], ["Zr", 0.7891, 0.2154, 0.9382], ["O", 0.7416, 0.678, 0.5209], ["O", 0.7336, 0.9235, 0.6869], ["Tm", 0.1626, 0.1493, 0.5645], ["Zr", 0.9934, 0.1865, 0.6504], ["O", 0.5853, 0.2299, 0.5135], ["Zr", 0.4892, 0.5838, 0.5923], ["Tm", 0.3535, 0.4402, 0.7783], ["O", 0.2413, 0.4255, 0.8416], ["Tm", 0.8527, 0.2596, 0.567], ["O", 0.1898, 0.6338, 0.5162], ["O", 0.6914, 0.9756, 0.867], ["O", 0.7894, 0.6047, 0.7948], ["O", 0.8064, 0.0264, 0.9508], ["O", 0.8576, 0.3451, 0.5052], ["Zr", 0.2948, 0.8923, 0.901], ["Zr", 0.415, 0.1052, 0.8194], ["Tm", 0.5779, 0.9185, 0.7334], ["O", 0.3588, 0.453, 0.5869], ["Zr", 0.4142, 0.0737, 0.6421], ["O", 0.0526, 0.0522, 0.6054], ["Zr", 0.7907, 0.9012, 0.9097], ["O", 0.3834, 0.7792, 0.9409], ["O", 0.8417, 0.3705, 0.745], ["O", 0.1415, 0.1122, 0.6797], ["O", 0.8925, 0.7473, 0.7388], ["Tm", 0.1207, 0.5599, 0.8274], ["O", 0.3545, 0.2164, 0.6683], ["O", 0.1705, 0.5702, 0.5991], ["O", 0.1395, 0.5626, 0.9708], ["O", 0.5642, 0.4591, 0.635], ["O", 0.246, 0.7999, 0.6167], ["O", 0.2652, 0.7324, 0.8673], ["O", 0.6956, 0.3652, 0.9361], ["O", 0.5481, 0.2157, 0.826], ["O", 0.5775, 0.766, 0.6891], ["Zr", 0.3264, 0.3544, 0.8988], ["Tm", 0.6925, 0.1134, 0.8243], ["Zr", 0.7249, 0.4061, 0.6411], ["O", 0.7321, 0.2186, 0.8782], ["O", 0.7863, 0.1108, 0.5375], ["O", 0.8159, 0.4745, 0.5894], ["O", 0.1052, 0.1372, 0.9841], ["O", 0.0532, 0.5965, 0.6848], ["O", 0.8965, 0.9442, 0.7829], ["Tm", 0.7151, 0.118, 0.664], ["O", 0.4922, 0.7026, 0.8209], ["O", 0.0108, 0.5197, 0.7661], ["Tm", 0.888, 0.962, 0.5792], ["O", 0.6636, 0.8065, 0.9359], ["O", 0.1981, 0.849, 0.5376], ["Tm", 0.6471, 0.3324, 0.7574], ["O", 0.0313, 0.2662, 0.5904], ["O", 0.8889, 0.1029, 0.6984], ["Zr", 0.365, 0.87, 0.5618], ["O", 0.5428, 0.4934, 0.5385], ["O", 0.3166, 0.4486, 0.6999], ["O", 0.3802, 0.8651, 0.4947], ["O", 0.6551, 0.535, 0.879], ["Tm", 0.0124, 0.457, 0.9239], ["O", 0.7482, 0.1708, 0.7644], ["O", 0.3122, 0.2064, 0.8546], ["O", 0.4925, 0.4479, 0.8299], ["O", 0.1399, 0.9089, 0.8699], ["O", 0.3204, 0.0818, 0.7682], ["Tm", 0.0113, 0.4619, 0.5993], ["O", 0.2509, 0.0281, 0.9356]]}, "structure_after_r2scan": {"lattice_angstrom": [[11.81, 0.0, 0.0], [0.0, 11.81, 0.0], [0.0, 0.0, 31.201]], "sites_fractional": [["In", 0.9987, 0.0087, 0.4715], ["In", 0.2348, 0.2426, 0.4731], ["In", 0.972, 0.4587, 0.4795], ["In", 0.2432, 0.7651, 0.4751], ["In", 0.4887, 0.9829, 0.4722], ["In", 0.7298, 0.2462, 0.4761], ["In", 0.4979, 0.5137, 0.4748], ["In", 0.7974, 0.7888, 0.4753], ["P", 0.1191, 0.3747, 0.4266], ["P", 0.3767, 0.1277, 0.4284], ["P", 0.1187, 0.8786, 0.4249], ["P", 0.3754, 0.6389, 0.4272], ["P", 0.6227, 0.3854, 0.4271], ["P", 0.8652, 0.1304, 0.4268], ["P", 0.6378, 0.8775, 0.4289], ["P", 0.8866, 0.6239, 0.4316], ["In", 0.9969, 0.2483, 0.3788], ["In", 0.2512, 0.0017, 0.3794], ["In", 0.0008, 0.7465, 0.3788], ["In", 0.2535, 0.5034, 0.3811], ["In", 0.5021, 0.2548, 0.3798], ["In", 0.7516, 0.0027, 0.378], ["In", 0.5056, 0.7537, 0.3797], ["In", 0.7538, 0.506, 0.3807], ["P", 0.125, 0.125, 0.3312], ["P", 0.375, 0.375, 0.3312], ["P", 0.125, 0.625, 0.3312], ["P", 0.375, 0.875, 0.3312], ["P", 0.625, 0.125, 0.3312], ["P", 0.875, 0.375, 0.3312], ["P", 0.625, 0.625, 0.3312], ["P", 0.875, 0.875, 0.3312], ["In", 0.0, 0.0, 0.2839], ["In", 0.25, 0.25, 0.2839], ["In", 0.0, 0.5, 0.2839], ["In", 0.25, 0.75, 0.2839], ["In", 0.5, 0.0, 0.2839], ["In", 0.75, 0.25, 0.2839], ["In", 0.5, 0.5, 0.2839], ["In", 0.75, 0.75, 0.2839], ["P", 0.125, 0.375, 0.2366], ["P", 0.375, 0.125, 0.2366], ["P", 0.125, 0.875, 0.2366], ["P", 0.375, 0.625, 0.2366], ["P", 0.625, 0.375, 0.2366], ["P", 0.875, 0.125, 0.2366], ["P", 0.625, 0.875, 0.2366], ["P", 0.875, 0.625, 0.2366], ["In", 0.0, 0.25, 0.1893], ["In", 0.25, 0.0, 0.1893], ["In", 0.0, 0.75, 0.1893], ["In", 0.25, 0.5, 0.1893], ["In", 0.5, 0.25, 0.1893], ["In", 0.75, 0.0, 0.1893], ["In", 0.5, 0.75, 0.1893], ["In", 0.75, 0.5, 0.1893], ["P", 0.125, 0.125, 0.1419], ["P", 0.375, 0.375, 0.1419], ["P", 0.125, 0.625, 0.1419], ["P", 0.375, 0.875, 0.1419], ["P", 0.625, 0.125, 0.1419], ["P", 0.875, 0.375, 0.1419], ["P", 0.625, 0.625, 0.1419], ["P", 0.875, 0.875, 0.1419], ["In", 0.004, 0.9926, 0.0955], ["In", 0.2592, 0.2419, 0.0951], ["In", 0.9973, 0.5033, 0.0949], ["In", 0.2572, 0.7452, 0.0922], ["In", 0.495, 0.0007, 0.0936], ["In", 0.741, 0.2571, 0.0952], ["In", 0.5017, 0.5022, 0.0917], ["In", 0.7539, 0.7456, 0.0911], ["P", 0.1272, 0.3703, 0.0532], ["P", 0.3884, 0.1333, 0.0423], ["P", 0.1287, 0.8709, 0.0453], ["P", 0.382, 0.624, 0.0386], ["P", 0.6189, 0.3732, 0.0431], ["P", 0.8652, 0.1188, 0.0543], ["P", 0.6096, 0.8641, 0.0445], ["P", 0.8752, 0.613, 0.0408], ["In", 0.9978, 0.2418, 0.013], ["In", 0.2329, 0.0285, 0.0038], ["In", 0.0363, 0.7107, 0.9996], ["In", 0.2662, 0.4641, 0.0024], ["In", 0.5008, 0.2689, 0.982], ["In", 0.711, 0.0245, 0.0103], ["In", 0.5202, 0.7371, 0.9829], ["In", 0.7564, 0.4648, 0.9891], ["O", 0.6421, 0.3043, 0.6895], ["O", 0.9421, 0.1594, 0.9157], ["O", 0.853, 0.5407, 0.9353], ["O", 0.3821, 0.9446, 0.8485], ["O", 0.5332, 0.0571, 0.6828], ["Zr", 0.2381, 0.6518, 0.9258], ["Zr", 0.0322, 0.9779, 0.819], ["O", 0.4543, 0.3365, 0.7469], ["O", 0.2891, 0.9585, 0.68], ["Tm", 0.4464, 0.3304, 0.5507], ["O", 0.6846, 0.2652, 0.6051], ["O", 0.039, 0.0776, 0.7622], ["O", 0.7122, 0.3988, 0.8201], ["Zr", 0.0195, 0.7826, 0.8916], ["O", 0.6387, 0.6049, 0.9707], ["O", 0.6255, 0.6828, 0.6075], ["Zr", 0.1007, 0.128, 0.914], ["O", 0.8761, 0.7651, 0.9274], ["Zr", 0.1834, 0.0094, 0.7327], ["O", 0.4585, 0.8872, 0.6237], ["O", 0.1557, 0.8883, 0.7823], ["O", 0.4783, 0.2991, 0.9101], ["O", 0.5462, 0.0082, 0.7941], ["O", 0.9032, 0.9015, 0.8627], ["O", 0.717, 0.7522, 0.8585], ["O", 0.3295, 0.3234, 0.9693], ["O", 0.8972, 0.9062, 0.5124], ["Zr", 0.8725, 0.4482, 0.8042], ["Zr", 0.8312, 0.7814, 0.807], ["Zr", 0.2192, 0.5651, 0.6635], ["Zr", 0.9027, 0.2087, 0.7527], ["O", 0.7928, 0.8174, 0.6044], ["Tm", 0.1993, 0.2961, 0.7056], ["O", 0.3809, 0.6341, 0.6477], ["O", 0.8879, 0.3507, 0.6508], ["Tm", 0.0688, 0.7093, 0.7359], ["Tm", 0.5656, 0.8589, 0.835], ["O", 0.3258, 0.5136, 0.9264], ["O", 0.8978, 0.3339, 0.969], ["O", 0.4031, 0.8388, 0.7404], ["O", 0.0202, 0.8505, 0.6036], ["O", 0.5986, 0.5363, 0.7545], ["O", 0.0783, 0.6138, 0.8959], ["O", 0.6721, 0.0078, 0.6075], ["O", 0.4006, 0.7118, 0.5605], ["Tm", 0.1217, 0.2948, 0.8297], ["O", 0.7941, 0.5385, 0.6841], ["O", 0.1238, 0.788, 0.9457], ["O", 0.1106, 0.1214, 0.501], ["Zr", 0.2342, 0.4872, 0.5395], ["O", 0.2723, 0.0297, 0.5965], ["O", 0.4736, 0.18, 0.5968], ["O", 0.2327, 0.6236, 0.7802], ["Zr", 0.7869, 0.6546, 0.5773], ["O", 0.0871, 0.12, 0.8462], ["O", 0.8518, 0.1294, 0.6172], ["O", 0.1105, 0.4138, 0.6596], ["Zr", 0.7273, 0.647, 0.9183], ["O", 0.2714, 0.273, 0.5392], ["Zr", 0.1406, 0.9408, 0.6368], ["O", 0.2043, 0.335, 0.7715], ["O", 0.3499, 0.43, 0.4961], ["O", 0.9995, 0.7329, 0.8246], ["O", 0.9919, 0.4476, 0.8533], ["Zr", 0.6375, 0.8489, 0.6337], ["Tm", 0.8898, 0.9332, 0.7176], ["O", 0.668, 0.8086, 0.7762], ["O", 0.9596, 0.6408, 0.5719], ["Tm", 0.4568, 0.3622, 0.6802], ["O", 0.1422, 0.2989, 0.9077], ["Zr", 0.9517, 0.458, 0.7023], ["Zr", 0.1126, 0.7313, 0.573], ["O", 0.9445, 0.2783, 0.8078], ["O", 0.2287, 0.7124, 0.6995], ["Zr", 0.5974, 0.579, 0.8182], ["Zr", 0.6086, 0.1151, 0.5615], ["Tm", 0.3156, 0.7743, 0.7967], ["O", 0.6426, 0.1603, 0.9756], ["O", 0.0139, 0.2898, 0.7135], ["O", 0.0643, 0.8936, 0.6977], ["O", 0.0716, 0.4367, 0.5355], ["O", 0.5058, 0.9906, 0.5397], ["Tm", 0.7074, 0.6602, 0.7261], ["Zr", 0.3735, 0.7898, 0.676], ["Zr", 0.6126, 0.3572, 0.8757], ["Zr", 0.7841, 0.21, 0.937], ["O", 0.7358, 0.6843, 0.5211], ["O", 0.7254, 0.9306, 0.6875], ["Tm", 0.1532, 0.1555, 0.5646], ["Zr", 0.9852, 0.1931, 0.6503], ["O", 0.573, 0.2326, 0.5139], ["Zr", 0.4809, 0.5891, 0.5926], ["Tm", 0.3408, 0.449, 0.7814], ["O", 0.2393, 0.4433, 0.8467], ["Tm", 0.8399, 0.2722, 0.5689], ["O", 0.1808, 0.6362, 0.5158], ["O", 0.6671, 0.9792, 0.8679], ["O", 0.782, 0.6082, 0.7965], ["O", 0.7969, 0.0223, 0.9514], ["O", 0.8527, 0.3496, 0.5052], ["Zr", 0.2846, 0.8953, 0.8987], ["Zr", 0.4037, 0.1163, 0.8156], ["Tm", 0.5686, 0.9249, 0.732], ["O", 0.3523, 0.458, 0.5878], ["Zr", 0.3987, 0.0806, 0.6435], ["O", 0.043, 0.0582, 0.6062], ["Zr", 0.768, 0.9029, 0.9093], ["O", 0.3644, 0.7786, 0.9383], ["O", 0.8317, 0.3788, 0.7456], ["O", 0.1315, 0.1183, 0.6809], ["O", 0.881, 0.7561, 0.7403], ["Tm", 0.1134, 0.5764, 0.8288], ["O", 0.3424, 0.2247, 0.6686], ["O", 0.163, 0.5742, 0.5994], ["O", 0.1292, 0.5619, 0.9723], ["O", 0.5557, 0.4682, 0.6363], ["O", 0.2376, 0.8046, 0.6168], ["O", 0.2362, 0.7396, 0.8661], ["O", 0.6884, 0.3601, 0.9367], ["O", 0.5446, 0.2211, 0.8224], ["O", 0.569, 0.7714, 0.6886], ["Zr", 0.3169, 0.3522, 0.8998], ["Tm", 0.6865, 0.1124, 0.823], ["Zr", 0.7143, 0.4131, 0.6435], ["O", 0.725, 0.2176, 0.8775], ["O", 0.772, 0.1277, 0.5347], ["O", 0.807, 0.4771, 0.5901], ["O", 0.0985, 0.1265, 0.9808], ["O", 0.0409, 0.6014, 0.6831], ["O", 0.8723, 0.9511, 0.7862], ["Tm", 0.7054, 0.1276, 0.663], ["O", 0.4758, 0.7032, 0.8213], ["O", 0.0004, 0.5304, 0.766], ["Tm", 0.8774, 0.9668, 0.5804], ["O", 0.6403, 0.8065, 0.9352], ["O", 0.1922, 0.8514, 0.5369], ["Tm", 0.6294, 0.3365, 0.7608], ["O", 0.0221, 0.2739, 0.5907], ["O", 0.8761, 0.1115, 0.6962], ["Zr", 0.3573, 0.8743, 0.5617], ["O", 0.539, 0.4974, 0.54], ["O", 0.3045, 0.4552, 0.7021], ["O", 0.3742, 0.8689, 0.4945], ["O", 0.6459, 0.5358, 0.8804], ["Tm", 0.007, 0.4557, 0.9238], ["O", 0.7351, 0.175, 0.7621], ["O", 0.3081, 0.2168, 0.8524], ["O", 0.489, 0.4508, 0.83], ["O", 0.1155, 0.9296, 0.8794], ["O", 0.3041, 0.0942, 0.7652], ["Tm", 0.0055, 0.4679, 0.6], ["O", 0.2585, 0.0292, 0.9356]]}, "definitions": "The barrier for holes is the channel's valence edge less the insulator's, and that for electrons is the insulator's conduction edge less the channel's. By our own rule, the glass's valence edge passes over one filled level for every 20 anions, which in oxides usually puts it 0.2 to 0.7 eV under the highest, and with nitrogen can put it further. Its conduction edge passes over up to as many empty levels that are spread over fewer than ten atoms.", "run_times": ["r²SCAN and HSE06 on the channel's crystal in our DFT code (8 atoms): 28 s on 16 vCPUs (AMD EPYC).", "melt, quench and vibrations of the glass with PET-MAD, 6 runs (98 atoms): 2,028 to 2,115 s each on 4 vCPUs (AMD EPYC).", "r²SCAN relaxation of the glass in our DFT code, 6 runs (98 atoms): 185 to 569 s each on 16 vCPUs (AMD EPYC, Intel Xeon).", "levels of the glass in our DFT code, once with HSE06 and twice with dielectric-dependent PBE0, 6 runs (98 atoms): 231 to 616 s each on 16 vCPUs (AMD EPYC, Intel Xeon).", "melt and quench of the insulator on the channel with PET-MAD, 10 runs (240 atoms): 1,136 to 1,668 s each on 16 vCPUs (AMD EPYC).", "r²SCAN relaxation of the stack in our DFT code, 10 runs (240 atoms): 244 to 1,246 s each on 16 vCPUs (AMD EPYC, Intel Xeon)."]}